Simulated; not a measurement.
{"formula": "Li2SrI4", "space_group": "C2/m", "property": "spin–orbit splittings at the band edges", "method": {"name": "r²SCAN with spin–orbit coupling", "program": "dft", "known_error": "In our tests on 11 semiconductors with no atom heavier than tellurium, r²SCAN's split-off energies were typically 5% under the measured ones (in Carrier and Wei, arXiv:cond-mat/0403409), while its gaps are usually too narrow, and its spin splittings have had only one test against measurement (Sakano et al., arXiv:1205.3005)."}, "notes": ["The bands, and so the gap, were made self-consistent with spin–orbit coupling, with no atom moved.", "The crystal has an inversion, which with time reversal keeps every level twofold, so no band's spins are split.", "Coordinates of k are in the reciprocal axes of the conventional cell.", "The remaining notes are on the crystal's structure and ground state.", "The gap of a halide in r²SCAN+rVV10 is typically 25 to 35% too narrow, by our tests.", "With spin–orbit coupling a gap in r²SCAN+rVV10 is usually too narrow, so it needn't be nearer the real one than the gap without."], "caution": "Some of these results are doubtful; see the notes after them.", "structure": {"cell": {"a": 14.911, "b": 4.768, "c": 7.691, "beta": 103.32}, "sites": [["Li", "4i", 0.3173, 0, 0.4064], ["Sr", "2a", 0, 0, 0], ["I", "4i", 0.1292, 0, 0.411], ["I", "4i", 0.3696, 0, 0.0907]], "relaxed_in": "r²SCAN+rVV10", "starting_structure": "a calculated one from the Alexandria database"}, "values": {"r²SCAN_gap_without_the_coupling_eV": 4.51, "r²SCAN_gap_with_the_coupling_eV": 4.25, "valence_top_at": "Γ", "conduction_bottom_at": "zone-boundary point k = (1, 0, 0)", "valence_spin_splitting_meV": 0, "valence_spin_splitting_coefficient_α_eV_Å": 0, "conduction_spin_splitting_meV": 0, "conduction_spin_splitting_coefficient_α_eV_Å": 0}, "ground_state": {"method": "r²SCAN+rVV10", "program": "dft", "energy_above_hull_meV_per_atom": 26, "magnetic_order": "none"}, "notes_on_the_results": {"notes": ["Without the coupling, the valence edge at Γ has three levels within 267 meV. With it, the second pair of levels there lies 199 meV lower than the first, and the third 561 meV lower. The closest fit to one threefold level has a split-off energy of 418 meV. That doesn't count as a value, since without the coupling another level lies only 174 meV beyond them, and may be among those pairs.", "Without the coupling, the conduction edge isn't a threefold level that lies clear of the other bands, so it gets no split-off energy."]}, "run_times": {"this_property": ["r²SCAN single point, 2 runs (7 atoms): 7 s (36 k-points) and 10 s (144 k-points) on 4 vCPUs.", "r²SCAN single point with band energies, 3 runs (7 atoms, 36 k-points): from 10 s (bands at 21 k-points) to 14 s (bands at 17 k-points) on 4 vCPUs (Intel Xeon), summing to 37 s.", "r²SCAN+SOC single point with band energies (7 atoms, 36 k-points, with a search for the band edges over many further k-points): 7 s on 16 vCPUs (AMD EPYC).", "Together these used 5.5 vCPU-minutes."]}}